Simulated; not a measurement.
{"formula": "Ce2Zn5Pb", "space_group": "Cmcm", "property": "orbital make-up of the electronic states", "method": {"name": "r²SCAN, with Löwdin's projections of the states", "program": "our DFT code", "known_error": "In our tests on 61 crystals, our DFT code and VASP agreed within 0.05 eV on a centre and 1 point on a share nine times in ten, but another choice of orbitals often changes a share by 10 to 60% of itself, and typically moves a centre by 0.1 eV, or by 0.3 for an early metal's d and 0.7 for a metal's p."}, "notes": ["Our DFT code projects the states on free atoms' orbitals, made orthogonal by Löwdin's method, and our own script averages over energy, so counts and shares are approximate.", "A shell's centre is the mean energy of the middle 80% of its filled states, over all its element's atoms, and its marks are the means around their 10% and 90% points. Its count includes its share of the bonds, so a formally empty shell has one too.", "In our tests against measurement (in arXiv:1505.05245 and arXiv:2007.11150), r²SCAN put the d states of Zn and Cd 1.6 to 3.2 eV too high.", "Energies are from the Fermi level, and states are counted down to −12 eV, or −17 for Ce 5d, Zn 3d, Pb 6s and Pb 6p. A shell may have gaps between its marks, so its centre is a mean and needn't be a level. Weight in a distant band can pull a mark far out, and the centre too.", "Densities of states are of both spins, and are converged to about 5%, except beside narrow peaks and in dips. Those at the Fermi level are averaged over about 0.1 eV, so beside a steep edge they take in its tail.", "The rest of the states lies in shells that aren't named, such as most elements' outer s, or in no orbital, as between the atoms. Most metals' empty p shells aren't projected on, so their neighbours' counts and shares take in part of that weight.", "The d shell of Ce is wide enough to take in part of the neighbours' states, so its weight in the filled states and at the Fermi level can be too high.", "These states are calculated without spin–orbit coupling, which would split Ce 4f and Pb 6p.", "The remaining notes are on the crystal's structure and ground state.", "r²SCAN leaves the 4f electron of trivalent Ce at the Fermi level, which can make an insulator a metal. A partly filled 4f shell has several states in r²SCAN, and a calculation can end in one that is up to 0.1 eV per atom above the lowest.", "r²SCAN can give a metal moments that are too large, or that the real one lacks, and can choose the wrong order."], "caution": "The crystal's structure or ground state is in some doubt; see the notes after the results.", "values": {"filled_shells": {"Ce 5d": {"electrons_per_atom": 2.7, "centre_eV": -2.05, "lower_mark_eV": -6.5, "upper_mark_eV": -0.3}, "Ce 4f": {"electrons_per_atom": 1.2, "centre_eV": -0.34, "lower_mark_eV": -1.2, "upper_mark_eV": -0.1}, "Zn 3d": {"electrons_per_atom": 10.0, "centre_eV": -7.36, "lower_mark_eV": -7.9, "upper_mark_eV": -6.9}, "Pb 6s": {"electrons_per_atom": 1.5, "centre_eV": -8.92, "lower_mark_eV": -9.6, "upper_mark_eV": -5.3}, "Pb 6p": {"electrons_per_atom": 3.4, "centre_eV": -2.04, "lower_mark_eV": -4.7, "upper_mark_eV": -0.7}}, "states_at_the_fermi_level_per_eV_per_atom": 0.55, "mean_states_per_eV_per_atom_in_ranges_from_the_fermi_level": {"−1.5 to 0 eV": 0.72, "−0.3 to 0 eV": 0.76, "0 to 0.3 eV": 0.45, "0 to 1.5 eV": 1.33}, "shares_at_the_fermi_level_percent": {"Ce 4f": 39, "Ce 5d": 33, "Pb 6p": 4, "Zn 3d": 1, "the rest": 24}, "states_at_the_fermi_level_per_eV_per_atom_of_its_element": {"Ce 5d": 0.71, "Ce 4f": 0.85, "Zn 3d": 0.007, "Pb 6s": 0.007, "Pb 6p": 0.18}}, "structure": {"cell": {"a": 4.502, "b": 16.647, "c": 9.09}, "sites": [["Ce", "4a", 0, 0, 0], ["Ce", "4c", 0, 0.2062, 0.25], ["Zn", "4c", 0, 0.3921, 0.25], ["Zn", "8f", 0, 0.1857, 0.6102], ["Zn", "8f", 0, 0.3397, 0.5129], ["Pb", "4c", 0, 0.5556, 0.25]], "relaxed_in": "r²SCAN", "starting_structure": "a measured one from the Crystallography Open Database"}, "ground_state": {"method": "r²SCAN", "program": "our DFT code", "energy_above_hull_meV_per_atom": 0, "magnetic_order": "ferromagnetic", "kind_of_order_is_decided_in_this_method": false}, "notes_on_the_results": {"notes": ["Within 1.5 eV of the Fermi level the density of states, per eV and atom and averaged over about 0.1 eV, is highest (5.03) at the upper end of that range. Within 1.5 eV of the Fermi level it is lowest (0.40) at +0.30 eV.", "The remaining notes are on the crystal's structure and ground state.", "The magnetic order is undecided, since the lowest states are too close to rank with confidence."]}, "run_times": {"this_property": ["Our DFT code, r²SCAN single point with density of states (16 atoms, 256 k-points, 1,800-point k-mesh for the density of states, spin-polarised): 8.2 min on 16 vCPUs (AMD EPYC)."]}}